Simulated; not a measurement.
{"material": "amorphous Hf₇₀Sc₃₀ oxynitride with 50% N", "nominal_atomic_percent": {"Hf": 28.23, "N": 29.84, "O": 29.84, "Sc": 12.1}, "how_its_cells_were_made": "The learned potential PET-MAD-S 1.6 cooled 6 melts of about 101 atoms (starting temperature 4200 to 4500 K) at 96 to 300 K/ps, with its pressure corrected to DFT's, to 45% of their starting temperature, and then to 300 K in a few ps. VASP, in r²SCAN+rVV10 without spin, then relaxed each glass's atoms and volume at 0 K. Springs kept the hot anions from pairing. So fast a quench leaves more disorder than a real glass has, and the composition may really crystallise or unmix.", "cell": "Number 2 of 6. One cell's values scatter about the glass's.", "atoms_in_the_cell": {"Hf": 29, "N": 30, "O": 31, "Sc": 12}, "structure": {"method": "A learned potential's quench, last relaxed in r²SCAN+rVV10 by our DFT code.", "cubic_cell_side_angstrom": 10.954, "positions_angstrom": {"Hf": [[10.26, 3.14, 6.14], [8.28, 5.57, 1.1], [4.25, 9.77, 5.48], [1.59, 7.33, 5.5], [9.3, 6.11, 6.67], [0.02, 10.92, 0.32], [10.32, 5.8, 3.62], [7.19, 6.29, 8.88], [3.98, 9.37, 0.66], [5.52, 1.04, 10.44], [2.47, 0.41, 9.07], [6.6, 4.18, 6.42], [8.87, 2.42, 0.92], [7.15, 9.37, 0.05], [6.16, 6.62, 3.21], [5.7, 3.8, 0.89], [8.19, 3.05, 9.01], [0.16, 4.74, 0.47], [9.69, 0.14, 8.45], [4.73, 6.45, 0.38], [10.11, 7.74, 10.19], [9.33, 0.16, 3.12], [2.76, 5.15, 3.15], [4.51, 4.07, 8.66], [6.28, 9.86, 2.99], [7.79, 0.77, 5.94], [8.13, 3.45, 3.69], [1.34, 7.8, 1.4], [2.58, 3.77, 5.83]], "N": [[8.1, 9.95, 1.81], [2.27, 9.23, 5.19], [3.95, 1.92, 9.17], [4.07, 4.51, 10.55], [1.77, 0.89, 10.88], [6.93, 2.46, 10.81], [10.47, 7.24, 5.33], [8.12, 4.66, 7.79], [1.41, 6.75, 3.22], [5.56, 10.67, 1.02], [6.64, 5.46, 10.69], [3.06, 7.51, 0.1], [7.02, 4.41, 2.28], [5.75, 8.1, 1.35], [10.43, 6.62, 1.28], [10.9, 9.49, 2.0], [4.5, 5.62, 2.21], [9.26, 4.16, 10.67], [7.84, 10.37, 4.44], [5.51, 8.32, 4.3], [0.69, 10.77, 8.05], [8.29, 6.75, 3.09], [8.56, 10.14, 7.1], [3.6, 9.83, 9.64], [9.02, 4.66, 5.16], [9.8, 4.07, 2.33], [9.12, 1.93, 7.41], [10.45, 1.32, 1.76], [5.58, 5.6, 7.75], [7.64, 7.5, 6.66]], "O": [[8.35, 7.6, 0.28], [2.65, 9.32, 2.1], [9.36, 6.84, 8.66], [9.5, 1.37, 10.17], [1.69, 3.89, 1.73], [3.25, 0.35, 6.7], [0.78, 6.4, 10.15], [3.38, 3.32, 3.98], [6.55, 8.15, 9.38], [0.79, 4.23, 4.42], [4.83, 0.11, 3.92], [1.17, 3.8, 9.97], [4.51, 3.24, 6.39], [6.01, 0.07, 6.56], [9.37, 9.71, 10.05], [6.08, 5.47, 4.9], [4.85, 8.67, 7.02], [1.77, 7.14, 7.56], [0.0, 4.79, 7.12], [1.19, 2.27, 6.18], [6.75, 10.79, 9.43], [6.31, 2.78, 8.09], [10.65, 10.42, 4.7], [7.93, 1.71, 2.6], [1.89, 1.06, 3.48], [6.99, 2.56, 5.21], [2.91, 5.7, 5.21], [2.77, 4.4, 7.76], [9.73, 2.01, 4.47], [4.33, 2.26, 1.25], [0.83, 8.94, 10.46]], "Sc": [[0.46, 2.65, 3.07], [1.25, 0.14, 6.13], [3.76, 1.59, 3.09], [2.65, 2.85, 0.02], [4.81, 1.49, 7.25], [1.34, 10.08, 3.44], [8.95, 8.89, 5.54], [6.68, 9.38, 7.8], [1.22, 5.3, 8.54], [9.2, 8.25, 2.07], [2.34, 8.22, 9.25], [5.68, 7.06, 6.16]]}}, "density": {"method": "The volume that VASP's r²SCAN+rVV10 gave after the learned potential's quench.", "known_error": "It was 4% from the measured density (root mean square) in 45 oxide glasses and dense films.", "g_per_cm3": 8.38}, "thermal_conductivity": {"method": "Calculated by the harmonic theory of Allen and Feldman, in r²SCAN+rVV10 without spin, by our plane-wave PAW DFT code. That relaxed the cell's atoms again at its volume, to 0.003 eV/Å, and found its force constants by perturbation theory, at 500 eV and Γ. They were interpolated to 4×4×4 wavevectors, with the long-ranged forces of the Born charges. A mode's diffusivity sums its couplings to the others by the heat flux, and we gave that sum's delta function a Gaussian's standard deviation of 1.1 meV, which is four spacings of the lower half of the modes. The modes have Bose–Einstein statistics, and the structure is frozen at every temperature. Anharmonicity, the long free paths of sound waves, any electrons' heat and a film's interfaces are left out.", "known_error": "It usually reads low, and it failed its check on films. For about 55 bulk oxide glasses at room temperature, it gave a median 0.8 of the measured value, and 0.65 to 1.1 for eight in ten. About a quarter of those were measured as diffusivities, which we multiplied by our own heat capacities. For 19 oxide and nitride films the median was 0.8 too, but that range was 0.5 to 1.6, and it predicted the changes between one laboratory's films no better than assuming none. In–Zn and In–Ga–Zn oxides read 0.45 to 0.75, and no oxide of Hf or Zr could be checked. Other temperatures are nearly unchecked, and the cold values can be much lower still, as Si₃N₄'s was at 100 K.", "at_300_k_w_per_m_k": 0.777, "along_x_y_and_z_at_300_k_w_per_m_k": [0.721, 0.77, 0.841], "by_temperature_w_per_m_k": {"100 K": 0.381, "150 K": 0.522, "200 K": 0.634, "250 K": 0.717, "300 K": 0.777, "400 K": 0.854, "500 K": 0.897, "600 K": 0.923}}, "dielectric_response": {"method": "Perturbation theory in r²SCAN+rVV10 by our DFT code, on a shifted 2×2×2 mesh, with the ions' part from the harmonic modes at Γ. One soft mode can dominate that part in a cell.", "known_error": "These weren't themselves checked against measurements. In 356 oxide cells both constants were a median 2% above those of a method in VASP, whose static constant erred by about 25% against measured oxides. That one was 1.6 to 1.8 times too high for five of nine films with much La or Zr, and only 0.4 to 0.6 of the four highest measured constants, those of Nb₂O₅, SrTa₂O₆, LaLuO₃ and a bismuth borate.", "electronic_dielectric_constant": 5.93, "static_dielectric_constant": 23.9, "mean_born_charges_e": {"Hf": 4.74, "N": -3.31, "O": -2.71, "Sc": 3.8}}, "notes_on_the_results": {"remarks": ["4 of the 6 melts showed Bragg peaks at first, and ended amorphous only when cooled again, faster."]}, "run_times": ["r²SCAN+rVV10 relaxation, perturbation theory with a field and Allen–Feldman sums in our DFT code (102 atoms): 901 s on 16 vCPUs (AMD EPYC)."]}